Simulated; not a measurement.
{"formula": "MgV2O6", "space_group": "Pbcn", "property": "lattice thermal conductivity", "of": {"temperature_K": 600}, "method": {"name": "the phonons' Boltzmann equation with three-phonon, four-phonon and isotope scattering, and wave-like tunnelling between branches, on forces from r²SCAN", "program": "The DFT code, phono3py 4.13 and FourPhonon 1.3, with our own scripts for the force constants", "known_error": "In our test of r²SCAN near 300 K on 7 crystals with such strongly damped phonons, it was typically a factor of 1.4 from the measured value, and mostly too low."}, "notes": ["The crystal is taken as perfectly ordered, and any mixing of its elements on one kind of site, as in a solid solution, would usually lower the conductivity, and greatly if their masses differ widely.", "The conductivity is a mean over directions, for the perfect lattice as it is at 0 K, whether or not that survives to this temperature.", "The force constants were fitted to the forces in 40 randomly displaced supercells, with Born charges found by perturbation theory with r²SCAN.", "The strongest bonds set the cubic forces' share, which says little of a loosely held atom.", "The carriers' medians are weighted by the heat that each mode carries, and that of the free path needn't be the product of the other two. These medians follow whichever modes still carry the heat, so more scattering can raise them.", "Branches are counted from the lowest at each wavevector.", "The phonons' mesh has 147 wavevectors, and a listed mode's share of the heat is that of all its equivalent wavevectors together. The modes nearest Γ also stand for the longer waves that the mesh misses, so their shares, and those of the lowest frequencies, depend on the mesh.", "Tunnelling between branches is in the conductivity, and is left out of the shares of the heat and of the medians.", "The grains' walls are taken to scatter every phonon. The values by axis within one grain have the bulk crystal's tunnelling.", "An element's sites are numbered in the order in which the structure lists them.", "Wavevectors q are in the reciprocal axes of the conventional cell.", "The remaining notes are on the crystal's structure and ground state.", "A real form can lie above another if it is made at high pressure or temperature. DFT can also misrank two forms, as r²SCAN puts rutile above anatase, and hcp Co above bcc.", "In our tests on thirteen oxides of pentavalent V, the gap in r²SCAN was from 13% narrower than the measured one to 30% wider, and more often wider."], "caution": "Some of these results are doubtful; see the notes after them.", "structure": {"cell": {"a": 13.548, "b": 5.57, "c": 4.8}, "sites": [["Mg", "4c", 0, 0.1825, 0.25], ["V", "8d", 0.1624, 0.3154, 0.7452], ["O", "8d", 0.0837, 0.1219, 0.6022], ["O", "8d", 0.0986, 0.401, 0.0476], ["O", "8d", 0.2464, 0.3617, 0.4021]], "relaxed_in": "r²SCAN", "starting_structure": "a calculated one from the Materials Project"}, "values": {"conductivity_W_per_m_K": 3.1, "conductivity_by_axis_W_per_m_K": {"a": 2.7, "b": 2.3, "c": 4.2}, "isotopically_pure_conductivity_W_per_m_K": 3.1, "conductivity_in_100_nm_grains_W_per_m_K": 2.8, "conductivity_by_axis_within_one_100_nm_grain_W_per_m_K": {"a": 2.4, "b": 2.1, "c": 3.9}, "frequency_below_which_heat_is_carried_in_100_nm_grains_cm-1": {"50%": 99, "90%": 349}, "percent_of_heat_by_the_lowest_three_branches_in_100_nm_grains": 48, "lattice_thermal_diffusivity_mm2_per_s": 0.82, "isochoric_heat_capacity_MJ_per_m3_K": 3.72, "heat_carriers": {"median_free_path_nm": 6.8, "median_speed_km_per_s": 3.6, "median_lifetime_ps": 1.7, "percent_of_heat_capacity_that_carries_half_the_heat": 0.79}, "frequency_below_which_heat_is_carried_cm-1": {"50%": 90, "90%": 326}, "percent_of_heat_by_frequency_cm-1": {"0 to 100": 55, "100 to 200": 25, "200 to 300": 8, "300 to 400": 5, "400 to 500": 1, "500 to 600": 1, "over 600": 5}, "percent_of_heat_by_branch": {"1": 19, "2": 21, "3": 12, "4": 11, "5": 7, "6": 2, "7 to 108": 29}, "modes_that_carry_the_most_heat": [{"branch": 4, "at": "q = (1/3, 0, 0)", "equivalent_wavevectors": 2, "frequency_cm-1": 64, "speed_km_per_s": 7.6, "lifetime_ps": 5.9, "percent_of_heat": 5.0}, {"branch": 1, "at": "q = (1/3, 1/7, 0)", "equivalent_wavevectors": 4, "frequency_cm-1": 48, "speed_km_per_s": 4.0, "lifetime_ps": 12, "percent_of_heat": 4.7}, {"branch": 2, "at": "q = (1/3, 0, 1/7)", "equivalent_wavevectors": 4, "frequency_cm-1": 55, "speed_km_per_s": 4.3, "lifetime_ps": 8.7, "percent_of_heat": 4.4}, {"branch": 3, "at": "q = (0, 0, 1/7)", "equivalent_wavevectors": 2, "frequency_cm-1": 80, "speed_km_per_s": 8.0, "lifetime_ps": 3.1, "percent_of_heat": 3.4}, {"branch": 3, "at": "q = (0, 1/7, 0)", "equivalent_wavevectors": 2, "frequency_cm-1": 61, "speed_km_per_s": 6.9, "lifetime_ps": 4.2, "percent_of_heat": 2.9}, {"branch": 2, "at": "q = (1/3, 1/7, 1/7)", "equivalent_wavevectors": 8, "frequency_cm-1": 65, "speed_km_per_s": 3.6, "lifetime_ps": 3.9, "percent_of_heat": 2.4}, {"branch": 5, "at": "q = (1/3, 0, 1/7)", "equivalent_wavevectors": 4, "frequency_cm-1": 103, "speed_km_per_s": 6.8, "lifetime_ps": 1.8, "percent_of_heat": 2.3}, {"branch": 2, "at": "q = (1/3, 0, 0)", "equivalent_wavevectors": 2, "frequency_cm-1": 41, "speed_km_per_s": 4.8, "lifetime_ps": 6.4, "percent_of_heat": 2.2}], "heat_capacity_weighted_anharmonic_linewidth_percent_of_frequency": 4.8, "cubic_forces_at_classical_thermal_displacements_percent_of_harmonic": 21, "four_phonon_percent_of_heat_carrying_phonons_scattering": 10, "tunnelling_percent_of_conductivity": 38}, "ground_state": {"method": "r²SCAN", "program": "dft", "energy_above_hull_meV_per_atom": 21, "magnetic_order": "none"}, "notes_on_the_results": {"notes": ["The conductivity would be 7% higher without four-phonon scattering, and unchanged in the relaxation-time approximation.", "Our own correction for the longest sound waves, which phono3py's mesh samples poorly, gives 10% of the conductivity.", "Tunnelling isn't calculated again for the mean values without four-phonon scattering, with one isotope of each element and in grains, but is held at 1.2 W/(m K).", "By the fitted force constants, the lowest optical mode at Γ is 80 cm⁻¹, with 42% of its kinetic energy on O (23% on O1 and 16% on O2), 40% on V and 17% on Mg; and the lowest mode of the waves that double the cell, at q = (1/2, 0, 0), is 40 cm⁻¹, moving the atoms mostly along b, with 46% of its kinetic energy on V, 43% on O (15% on O1 and 14% on O2) and 11% on Mg. Under 40 cm⁻¹ the fit can be off by tens of cm⁻¹, and can hide a weak instability.", "At 600 K its phonons are strongly damped. Heat then also shifts their frequencies, which is left out, and can change the value by a third or more.", "A separate calculation of its harmonic spectrum, by frozen waves, found no imaginary mode at its own wavevectors.", "The remaining notes are on the crystal's structure and ground state.", "The crystal lies 21 meV per atom above another structure of this formula, one built by analogy with a form of NiV₂O₆, in space group C2/c.", "Another structure of this formula, a measured one (COD 1522587) in space group C2/m, lies 8 meV per atom below the crystal."]}, "run_times": {"this_property": ["Drawing of randomly displaced supercells: 3 s on 4 vCPUs (Intel Xeon).", "r²SCAN single point, 44 runs: from 13 s (144 atoms, 2 k-points) to 81 s (180 atoms, 2×2×2 k-mesh) on 16 vCPUs (AMD EPYC), summing to 18 min.", "r²SCAN DFPT permittivity and Born charges with their ground state (36 atoms, 40 k-points, further k-points of its own for the field's response): 96 s on 16 vCPUs (Intel Xeon).", "phono3py and FourPhonon, phonon Boltzmann transport with three-phonon scattering and randomly sampled four-phonon processes, after a fit of force constants to given forces (36 atoms, 147 three-phonon q-points): 8.1 min on 16 vCPUs (Intel Xeon).", "Together these used 7.4 vCPU-hours."]}}